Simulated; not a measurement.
{"formula": "Ba2SrAu", "space_group": "Pnna", "property": "electric field gradients and quadrupole couplings", "method": {"name": "r²SCAN", "program": "dft", "known_error": "In our tests on 74 crystals, none a known magnet or with a U, 83 quadrupole couplings lay typically 10% from the measured ones, but small ones can be far off, and in four salts with nearly degenerate d orbitals Fe's Mössbauer splittings were mostly 1.6 to 3 times too large."}, "notes": ["The gradients are for atoms at rest. Vzz is the tensor's principal value of largest size. A coupling is the size of eQVzz/h, for the isotope's tabulated quadrupole moment Q (Stone, IAEA, INDC(NDS)-0833, 2021). The gradients are calculated with harder PAW data than usual, which can change the gradients at elements other than Au by about a tenth.", "Spin–orbit coupling is left out, which can move the gradients at and beside Au. In our tests it moved some heavy elements' by next to nothing, and Bi's in Bi₂Se₃ by over half.", "The gradients are those of the magnetic state, whose order, uneven filling of the orbitals or slight distortion can give a site a gradient or an asymmetry that the structure's symmetry forbids. Where it makes a site's atoms differ, the largest is given. An NQR line leaves out the hyperfine field of that order, which would split it."], "caution": "Some of these results are doubtful; see the notes after them.", "values": {"sites": {"Ba": {"Vzz_1e21_V_per_m2": 3.77, "asymmetry": 0.29, "isotope": "137Ba", "quadrupole_coupling_size_MHz": 21.5, "highest_NQR_line_MHz": 10.9}, "Sr": {"Vzz_1e21_V_per_m2": -5.52, "asymmetry": 0.19, "isotope": "87Sr", "quadrupole_coupling_size_MHz": 40.7, "highest_NQR_line_MHz": 6.76}}}, "structure": {"cell": {"a": 8.007, "b": 7.538, "c": 13.663}, "sites": [["Ba", "8e", 0.0826, 0.239, 0.0831], ["Sr", "4d", 0.5887, 0.25, 0.25], ["Au", "4c", 0.25, 0, 0.9073]], "relaxed_in": "r²SCAN", "starting_structure": "a calculated one from the Alexandria database"}, "ground_state": {"method": "r²SCAN", "program": "dft", "energy_above_hull_meV_per_atom": 5, "magnetic_order": "ferromagnetic", "kind_of_order_is_decided_in_this_method": false}, "notes_on_the_results": {"notes": ["At Au, a coarser mesh of k-points changes the gradient by 11%.", "Among the atoms of Au, Vzz lies along 2 different directions.", "By Löwdin's projections, Au's d orbitals hold 9.68 electrons, and dxy + dx²−y² − (dxz + dyz)/2 − dz² is 0.00, with z along the axis of Vzz. These counts move charge from anions to cations, so they compare only between sites with like neighbours, and to about 0.03 electron. A positive imbalance makes Vzz more positive, but uneven p orbitals, which aren't counted, often outweigh it.", "At Ba and Sr, a coarser mesh of k-points may change the gradient by up to a quarter, or by 0.04 × 10²¹ V/m² where it is small.", "The remaining notes are on the crystal's structure and ground state.", "The magnetic order is undecided, since a rougher run with opposed spins, which are slight within the atomic spheres, ended near or below parallel spins and wasn't followed up. DFT often gives a metal weak moments that the real one lacks, so this one's may not be real."]}, "run_times": {"this_property": ["r²SCAN single point with electric field gradients, 2 runs (16 atoms, spin-polarised, 800 eV cutoff): 12 min (120 k-points) and 15 min (252 k-points) on 16 vCPUs (Intel Xeon).", "r²SCAN single point (16 atoms, 120 k-points, spin-polarised): 2.9 min on 16 vCPUs (AMD EPYC).", "Together these used 8.1 vCPU-hours."]}}